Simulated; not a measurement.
{"formula": "Y2Co3Si", "space_group": "P6_3/mmc", "property": "orbital make-up of the electronic states", "method": {"name": "r²SCAN, with Löwdin's projections of the states", "program": "our DFT code", "known_error": "In our tests on 61 crystals, our DFT code and VASP agreed within 0.05 eV on a centre and 1 point on a share nine times in ten, but another choice of orbitals often changes a share by 10 to 60% of itself, and typically moves a centre by 0.1 eV, or by 0.3 for an early metal's d and 0.7 for a metal's p."}, "notes": ["Our DFT code projects the states on free atoms' orbitals, made orthogonal by Löwdin's method, and our own script averages over energy, so counts and shares are approximate.", "A shell's centre is the mean energy of the middle 80% of its filled states, over all its element's atoms, and its marks are the means around their 10% and 90% points. Its count includes its share of the bonds, so a formally empty shell has one too.", "Energies are from the Fermi level, and states are counted down to −12 eV, or −17 for Y 4d and Si 3p. A shell may have gaps between its marks, so its centre is a mean and needn't be a level. Weight in a distant band can pull a mark far out, and the centre too.", "Densities of states are of both spins, and are converged to about 5%, except beside narrow peaks and in dips. Those at the Fermi level are averaged over about 0.1 eV, so beside a steep edge they take in its tail.", "The rest of the states lies in shells that aren't named, such as most elements' outer s, or in no orbital, as between the atoms. Most metals' empty p shells aren't projected on, so their neighbours' counts and shares take in part of that weight.", "The d shell of Y is wide enough to take in part of the neighbours' states, so its weight in the filled states and at the Fermi level can be too high.", "The remaining notes are on the crystal's structure and ground state.", "r²SCAN puts the magnetic metals Cr, Fe and Co too low in energy beside many of their compounds, so one that has been made can seem unstable, most of all where that element is among its competing phases.", "r²SCAN can give a metal moments that are too large, or that the real one lacks, and can choose the wrong order."], "caution": "The crystal's structure or ground state is in some doubt; see the notes after the results.", "values": {"filled_shells": {"Y 4d": {"electrons_per_atom": 2.3, "centre_eV": -2.54, "lower_mark_eV": -5.7, "upper_mark_eV": -0.7}, "Co 3d": {"electrons_per_atom": 7.8, "centre_eV": -2.48, "lower_mark_eV": -4.0, "upper_mark_eV": -1.0}, "Si 3p": {"electrons_per_atom": 3.3, "centre_eV": -3.25, "lower_mark_eV": -5.5, "upper_mark_eV": -0.8}}, "states_at_the_fermi_level_per_eV_per_atom": 0.51, "mean_states_per_eV_per_atom_in_ranges_from_the_fermi_level": {"−1.5 to 0 eV": 0.82, "−0.3 to 0 eV": 0.53, "0 to 0.3 eV": 0.66, "0 to 1.5 eV": 0.91}, "shares_at_the_fermi_level_percent": {"Co 3d": 46, "Y 4d": 31, "Si 3p": 7, "the rest": 15}, "states_at_the_fermi_level_per_eV_per_atom_of_its_element": {"Y 4d": 0.48, "Co 3d": 0.48, "Si 3p": 0.22}}, "structure": {"cell": {"a": 5.124, "c": 8.433}, "sites": [["Y", "4f", "1/3", "2/3", 0.0675], ["Co", "6h", 0.8283, 0.6566, 0.25], ["Si", "2a", 0, 0, 0]], "relaxed_in": "r²SCAN", "starting_structure": "a calculated one from the Alexandria database"}, "ground_state": {"method": "r²SCAN", "program": "our DFT code", "energy_above_hull_meV_per_atom": 88, "magnetic_order": "ferromagnetic", "kind_of_order_is_decided_in_this_method": false}, "notes_on_the_results": {"notes": ["Within 1.5 eV of the Fermi level the density of states, per eV and atom and averaged over about 0.1 eV, is highest (1.47) at the upper end of that range. Within 1.5 eV of the Fermi level it is lowest (0.43) at −0.30 eV.", "The remaining notes are on the crystal's structure and ground state.", "The magnetic order is undecided, since the lowest states are too close to rank with confidence."]}, "run_times": {"this_property": ["Our DFT code, r²SCAN single point with density of states (12 atoms, 320 k-points, 1,800-point k-mesh for the density of states, spin-polarised): 23 s on 16 vCPUs (AMD EPYC)."]}}